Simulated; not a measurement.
{"formula": "TeI4", "space_group": "I4_1/amd", "property": "relaxed structure and ground state", "method": {"name": "revPBE+D3", "program": "dft", "in_general": "The crystal is relaxed with density functional theory in a plane-wave PAW code, using revPBE+D3, with spin. That is revPBE, a GGA functional, with the D3(BJ) correction for dispersion forces. DFT starts from a learned potential's guess (PET-MAD or PET-OMat) where that lies near the starting structure, and from the starting structure too where the guess goes far. A few collinear magnetic orders are tried wherever a moment survives, and the relaxation keeps the starting symmetry unless such an order lowers it. All this is at 0 K, for perfectly ordered crystals, without zero-point energy, spin–orbit coupling or a Hubbard U.", "caveats": ["Spin–orbit coupling, which is left out, may narrow this gap. In our tests on 207 iodides, pooled over methods from PBE and r²SCAN to hybrids and G₀W₀, it took 0.2 eV off the gap in the median, and up to 0.5."]}, "values": {"volume_Å3_per_atom": 40.17, "density_g_per_cm3": 5.25, "formation_energy_eV_per_atom": -0.086, "band_gap_eV": 1.41, "least_direct_gap_eV": 1.46, "magnetic_order": "none"}, "structure": {"origin_choice": 2, "cell": {"a": 16.655, "c": 11.584}, "sites": [["Te", "16h", 0, 0.1105, 0.2302], ["I", "16h", 0, 0.1184, 0.5083], ["I", "16h", 0, 0.1254, -0.0093], ["I", "32i", 0.1262, -0.0006, 0.2438]], "relaxed_in": "revPBE+D3", "starting_structure": "a calculated one from the Materials Project", "before_relaxation": {"space_group": "I4_1/amd", "origin_choice": 2, "cell": {"a": 17.337, "c": 12.095}, "sites": [["Te", "16h", 0, 0.1116, 0.23], ["I", "16h", 0, 0.124, 0.5014], ["I", "16h", 0, 0.1259, 0.0015], ["I", "32i", 0.1201, 0.0045, 0.2399]]}}, "notes_on_the_results": {"notes": ["Relaxed TeI₄: space group I4_1/amd, 40 atoms in the primitive cell, 40.17 Å³ per atom, 5.25 g/cm³", "Neighbours: Te has 6 I (3 at 2.79 to 2.81 and 3 at 3.20 to 3.22 Å). I1 has 3 Te (2 at 3.20 and 1 at 3.22 Å). I2 has 1 Te at 2.79 Å. I3 has 1 Te at 2.81 Å.", "The strongest bonds, judged by their lengths, form separate Te₄I₁₆ groups, and the shortest contact between those is I–I at 3.95 Å.", "Formation energy: −0.086 eV per atom, from trigonal Te (space group P3_121) and solid I₂ (space group Cmce).", "Magnetism: no moments survive from a start with parallel spins.", "Band gap (revPBE+D3): 1.41 eV, indirect, from Γ to a point near k = (0, 0, 0.53). At their nearest, the two edges' k-points lie 0.29 Å⁻¹ apart. The least direct gap is 1.46 eV, at a point near k = (0.24, 0.03, 0.44). Spin–orbit coupling, which is left out, may narrow this gap. In our tests on 207 iodides, pooled over methods from PBE and r²SCAN to hybrids and G₀W₀, it took 0.2 eV off the gap in the median, and up to 0.5. Here k is in the reciprocal axes of the conventional cell."]}, "run_times": {"this_calculation": ["The learned potential PET-MAD, first guess at the structure, which DFT may not use (40 atoms): 12 s on 4 vCPUs (AMD EPYC).", "revPBE+D3 single point (40 atoms, 2×2×2 k-mesh, spin-polarised): 63 s on 4 vCPUs (AMD EPYC).", "revPBE+D3 relaxation, 2 runs (40 atoms): 30 s (45 k-points, 2 steps) and 40 s (2×2×2 k-mesh, 8 steps) on 16 vCPUs (Intel Xeon).", "revPBE+D3 single point with band energies, 6 runs (40 atoms, 2×2×2 k-mesh): from 23 s (bands at 15 k-points) to 2.1 min (bands at 65 k-points) on 16 vCPUs, summing to 6.2 min.", "s-dftd3, D3 dispersion energies at several volumes (40 atoms): 1 s on 4 vCPUs (AMD EPYC).", "Together these used 2.0 vCPU-hours."]}}